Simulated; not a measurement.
{"formula": "Zr2Pd3In", "space_group": "P-3m1", "property": "optical response and colour of a metal", "method": {"name": "r²SCAN", "program": "dft", "known_error": "In our tests on 21 metals, its reflectance near 633 nm missed the measured one by 4 percentage points in the median, but by 19 to 28 in copper, TiN and AuAl₂, and in an earlier test by 38 in VN."}, "notes": ["The spectrum is that of independent particles, without local fields or spin–orbit coupling. The free electrons' damping isn't calculated, but taken as 0.1 eV. The transitions between bands are smeared by 0.1 eV, and their lifetimes, which would smooth peaks and dips, are left out.", "A reflectance is a flat surface's at normal incidence, and the colour is that of its mirror reflection in daylight. They and ε are means over polarisations. The film is free-standing and has that mean ε, and the sunlight is AM1.5G. The sphere is far smaller than the wavelength, and a value for a range is a mean over photon energy. The dip is the lowest clear local minimum from 390 to 750 nm, and its place is only rough.", "The lowest plasmon is taken as the first energy at which ε₁ rises through zero with an ε₂ under 2, or under 5 if that zero is sharp. The strongest peak of energy loss can lie far higher. Over 8 eV ε₁ often grazes zero, so the plasmon can be many eV wide, and another zero could have counted. Its energy hasn't been tested against measurement."], "values": {"unscreened_plasma_energy_of_free_electrons_eV": 2.59, "polarisation_of_plasmon_and_onset": "none, as they are those of the mean ε", "lowest_plasmon_eV": 12.07, "interband_onset_eV": null, "reflectance_percent": {"450 nm": 39, "550 nm": 40, "633 nm": 47, "650 nm": 48}, "permittivity_at_633_nm": {"ε1": -0.71, "ε2": 12}, "dip_in_reflectance": {"wavelength_nm": 480, "reflectance_percent": 38}, "interband_ε2": {"0.5 eV": 96, "0.75 eV": 61, "1 eV": 34, "1.25 eV": 20, "1.5 eV": 17, "2 eV": 12, "3 eV": 11, "5 eV": 13}, "plasmonic_quality_−ε1/ε2_at_633_nm": 0.06, "colour_CIELAB": {"L*": 70, "a*": 4, "b*": 3, "C*": 5}, "sunlight_absorbed_by_an_opaque_piece_percent": 46, "daylight_through_a_10_nm_film_percent": 38, "width_of_hyperbolic_range_eV": 0.0, "absorption_of_a_small_sphere_in_water_um2_per_um3": {"400 to 700 nm": 17, "700 to 1350 nm": 7.2}, "mean_interband_ε2_from_800_to_2500_nm": 40}, "structure": {"cell": {"a": 4.679, "c": 11.578}, "sites": [["Zr", "1a", 0, 0, 0], ["Zr", "1b", 0, 0, 0.5], ["Zr", "2d", "1/3", "2/3", 0.1807], ["Pd", "2c", 0, 0, 0.2404], ["Pd", "2d", "1/3", "2/3", 0.4273], ["Pd", "2d", "1/3", "2/3", 0.939], ["In", "2d", "1/3", "2/3", 0.6681]], "relaxed_in": "r²SCAN", "starting_structure": "a calculated one from the Alexandria database"}, "ground_state": {"method": "r²SCAN", "program": "dft", "energy_above_hull_meV_per_atom": 62, "magnetic_order": "none"}, "notes_on_the_results": {"notes": ["The mean ε₁ first rises through zero at 2.02 eV, but with an ε₂ of 11 that is too damped to count as a plasmon. The lowest zero that is sharp, or has little loss, is the plasmon at 12.07 eV.", "Up to 8 eV, the mean ε₂ of the transitions between bands has a local peak of 15 at 4.7 eV. It is already over 1 at 0.3 eV, the lowest energy that is looked at, so no onset is given. A clear window, in which it stays under 1 just above the plasmon, is looked for only where the plasmon lies under 5 eV.", "The absorption of a small sphere of it in water has no strong, clear peak between 0.5 and 5 eV, but rises to 42 μm² per μm³ by 5 eV. The sphere's plasmon needs ε₁ near −3.5 and a small ε₂.", "From 5.10 eV to 5.17 eV, ε₁ is negative for one polarisation and positive for another, and that is the widest of several such stretches. But to count as hyperbolic it has to be larger in size than ε₂ in both, and no such range is 0.05 eV wide. Within that stretch it comes nearest at 5.12 eV, where ε is −2.6 + 12i across c and 0.09 + 12i along c."]}, "run_times": {"this_property": ["r²SCAN single point with independent-particle optics (12 atoms, 243 k-points, 207 bands, k·p interpolation between the k-points): 72 s on 4 vCPUs (AMD EPYC)."]}}